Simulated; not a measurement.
{"formula": "La2ZrS5", "space_group": "Pnma", "property": "relaxed structure and ground state", "method": {"name": "LAK", "program": "VASP 6.6.1", "in_general": "The crystal is relaxed with density functional theory in VASP, a plane-wave PAW code, using LAK, a meta-GGA functional, with spin. DFT starts from a learned potential's guess (PET-MAD or PET-OMat) where that lies near the starting structure, and from the starting structure too where the guess goes far. A few collinear magnetic orders are tried wherever a moment survives, and the relaxation keeps the starting symmetry unless such an order lowers it. All this is at 0 K, for perfectly ordered crystals, without zero-point energy, spin–orbit coupling, a Hubbard U or long-range dispersion forces. VASP gives the energies, forces and stresses, and our own optimiser moves the atoms and the cell, with the stress corrected for the finite cutoff."}, "structure": {"cell": {"a": 11.872, "b": 8.243, "c": 7.574}, "sites": [["La", "8d", 0.1746, 0.0003, 0.0414], ["Zr", "4c", 0.008, 0.25, 0.573], ["S", "4c", 0.0048, 0.25, 0.9417], ["S", "4c", 0.1856, 0.25, 0.3514], ["S", "4c", 0.296, 0.25, 0.8295], ["S", "8d", 0.0814, 0.5321, 0.667]], "relaxed_in": "LAK", "starting_structure": "a measured one from the Crystallography Open Database", "before_relaxation": {"space_group": "Pnma", "cell": {"a": 11.478, "b": 8.201, "c": 7.38}, "sites": [["La", "8d", 0.1712, 0.0018, 0.0584], ["Zr", "4c", 0.01, 0.25, 0.5709], ["S", "4c", 0.0044, 0.25, 0.9423], ["S", "4c", 0.1931, 0.25, 0.3594], ["S", "4c", 0.2915, 0.25, 0.84], ["S", "8d", 0.0736, 0.5347, 0.6777]]}}, "values": {"volume_Å3_per_atom": 23.16, "density_g_per_cm3": 4.74, "formation_energy_eV_per_atom": -2.264, "band_gap_eV": 1.69, "least_direct_gap_eV": 1.69, "magnetic_order": "none"}, "measured": ["Measured at 100 K: a = 11.478 Å, b = 8.201 Å and c = 7.380 Å (Raw and Ibers, Acta Crystallographica E, 2011; COD 2232987). The relaxed volume is 6.7% larger. In the measured cell, the relaxed fractional coordinates put every atom within 0.14 Å of its measured place."], "notes_on_the_results": {"notes": ["Relaxed La₂ZrS₅: space group Pnma, 32 atoms in the primitive cell, 23.16 Å³ per atom, 4.74 g/cm³", "Neighbours: La has 9 S (8 at 2.97 to 3.12 and 1 at 3.77 Å). Zr has 7 S at 2.58 to 2.79 Å. S1 has 1 Zr at 2.79 Å and 4 La (2 at 2.97 and 2 at 2.98 Å). S2 has 1 Zr at 2.69 Å and 4 La (2 at 3.01 and 2 at 3.12 Å). S3 has 1 Zr at 2.62 Å and 4 La (2 at 2.98 and 2 at 3.02 Å). S4 has 2 Zr at 2.58 and 2.77 Å (106° apart) and 3 La (2 at 3.06 and 1 at 3.77 Å).", "Formation energy: −2.264 eV per atom, from double hcp La (space group P6_3/mmc, antiferromagnetic in LAK, unlike the real metal), hcp Zr (space group P6_3/mmc) and orthorhombic S₈ (space group Fddd).", "Magnetism: no moments survive from a start with parallel spins.", "Band gap (LAK): 1.69 eV, direct, at Γ."]}, "run_times": {"this_calculation": ["The learned potential PET-MAD, first guess at the structure, which DFT may not use (32 atoms): 15 s on 4 vCPUs (AMD EPYC).", "VASP, LAK single point (32 atoms, 8 k-points, spin-polarised, light settings): 52 min on 4 vCPUs (Intel Xeon).", "VASP, LAK single point (32 atoms, 36 k-points): 20 min on 16 vCPUs (AMD EPYC).", "The learned potential PET-OMat, finite-difference Hessian to precondition DFT's relaxation (32 atoms): 14 s on 4 vCPUs (AMD EPYC).", "VASP, LAK relaxation (32 atoms, 8 k-points, 7 steps): 38 min on 16 vCPUs (AMD EPYC).", "VASP, LAK single point with band energies (32 atoms, 18 k-points, bands at 48 k-points): 46 min on 16 vCPUs (AMD EPYC).", "Together these used 31 vCPU-hours."]}}